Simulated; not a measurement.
{"formula": "AcOAt", "space_group": "P4/nmm", "property": "refractive index and optical absorption", "method": {"name": "r²SCAN+rVV10 by independent particles, moved to HSE06's gap, without excitons, local fields, phonons or spin–orbit coupling", "program": "dft", "known_error": "In our tests on 54 crystals with direct gaps over 1.2 eV, it missed the refractive index measured below the gap by 3% on average, while Abbe numbers were about a quarter too high, and absorption near the edge was often only half the measured."}, "notes": ["Local fields would lower the index and the absorption most for light polarised perpendicular to its layers. In our tests on four layered semiconductors, that index less the one within the layers was 0.2 to 0.6 too high, so a large birefringence may be half the real one, and a small one many times too small or of the wrong sign. If p, d or f levels of At form a band edge, spin–orbit coupling mixes them, which can shrink the spread between polarisations.", "The onsets share the error of HSE06's gap. We have no test against measurement on compounds of Po or At, and in our tests on 56 of Tl, Pb or Bi, HSE06 without spin–orbit coupling missed the measured gap by 0.5 eV on average, and was usually too wide.", "The remaining notes are on the crystal's structure and ground state.", "Nearly all the compounds of At from which the hull is built are copies of like elements' compounds, so a missing competing phase is likelier than usual.", "Spin–orbit coupling, left out unless a result names it, is strong in At. In our r²SCAN tests it raised four astatides' formation energies by 0.2 eV per At atom, lowered KAtF₄'s by as much, and narrowed the astatides' gaps by up to 0.9 eV.", "The gap in r²SCAN+rVV10 is typically 20 to 30% too narrow, by our tests.", "With spin–orbit coupling a gap in r²SCAN+rVV10 is usually too narrow, so it needn't be nearer the real one than the gap without."], "caution": "Some of these results are doubtful; see the notes after them.", "values": {"refractive_index_at_long_wavelengths": 2.2, "electronic_permittivity": 4.82, "refractive_index_at_589_nm": 2.27, "refractive_index_at_589_nm_by_polarisation": {"across c": 2.3, "along c": 2.22}, "birefringence_at_long_wavelengths": 0.065, "birefringence_at_589_nm": 0.076, "abbe_number": 21, "onset_of_direct_absorption_at_1_per_μm_eV": 4.09, "onset_above_band_gap_eV": 0.03, "onset_of_direct_absorption_at_10_per_μm_eV": 4.72, "direct_absorption_at_589_nm_per_μm": 0, "efficiency_of_an_ideal_solar_cell_0.5_μm_thick_by_direct_absorption_percent": 0.0}, "structure": {"origin_choice": 2, "cell": {"a": 4.321, "c": 9.51}, "sites": [["Ac", "2c", 0.25, 0.25, 0.1292], ["O", "2a", 0.75, 0.25, 0], ["At", "2c", 0.25, 0.25, 0.6602]], "relaxed_in": "r²SCAN+rVV10", "starting_structure": "a guess, made by putting other elements into another crystal's structure, with its cell estimated from like compounds, by learned potentials and a fit to DFT's volumes"}, "ground_state": {"method": "r²SCAN+rVV10", "program": "dft", "energy_above_hull_meV_per_atom": 0, "magnetic_order": "none"}, "notes_on_the_results": {"notes": ["Every transition is moved up by 0.29 eV, which makes the least direct gap 4.06 eV, as in HSE06. That is also its band gap.", "The transition across r²SCAN+rVV10's least direct gap, at Γ, is allowed: its Kane energy 2|p|²/m is 9.86 eV, as a mean over polarisations (15 across c and 0.00 along c). That is summed over the 2 transitions within about 0.03 eV of the lowest.", "Some polarisation reaches 1 per μm at 4.07 eV, and at 4.29 eV all of them do, a spread of 0.21 eV. By axis, it is first reached at 4.07 eV across c and 4.29 eV along c.", "Up to 11 eV, the mean ε₂, smoothed by 0.1 eV, has peaks of 7.8 at 5.5 eV, 7.6 at 5.9 eV, 8.0 at 6.9 eV and 8.2 at 7.6 eV.", "Spin–orbit coupling, which is left out, narrows the least direct gap by 0.99 eV, and may move the onsets by as much. A solar cell's efficiency could be far from this one."]}, "run_times": {"this_property": ["HSE06 single point with band energies (6 atoms, 36 k-points, bands at 3 k-points): 28 s on 16 vCPUs (Intel Xeon).", "r²SCAN+rVV10 single point with independent-particle optics, 2 runs (6 atoms, 100 k-points): 19 s (1 k-point for the optics, 40 empty bands) and 2.5 min (56 empty bands, k·p interpolation between the k-points) on 4 vCPUs (Intel Xeon).", "Together these used 19 vCPU-minutes."]}}